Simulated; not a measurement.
{"material": "amorphous Si oxynitride with 48% N", "nominal_atomic_percent": {"N": 29.63, "O": 32.1, "Si": 38.27}, "how_its_cells_were_made": "The learned potential PET-MAD-S 1.6 cooled 6 melts of about 102 atoms (starting temperature 4000 to 4300 K) at 88 to 95 K/ps, with its pressure corrected to DFT's, to 45% of their starting temperature, and then to 300 K in a few ps. VASP, in r²SCAN+rVV10 without spin, then relaxed each glass's atoms and volume at 0 K. Springs kept the hot anions from pairing. So fast a quench leaves more disorder than a real glass has, and the composition may really crystallise or unmix.", "cell": "Number 6 of 6. One cell's values scatter about the glass's.", "atoms_in_the_cell": {"N": 30, "O": 33, "Si": 39}, "structure": {"method": "A learned potential's quench, last relaxed in r²SCAN+rVV10 by our DFT code.", "cubic_cell_side_angstrom": 10.845, "positions_angstrom": {"N": [[9.05, 3.75, 0.65], [10.84, 5.9, 0.84], [3.14, 4.33, 5.56], [8.92, 1.95, 8.86], [7.82, 6.96, 7.41], [3.33, 10.03, 7.59], [4.79, 6.29, 3.52], [4.98, 0.08, 3.47], [5.68, 10.69, 9.06], [6.61, 2.11, 7.62], [2.41, 7.8, 0.99], [7.89, 6.33, 1.12], [7.91, 10.27, 8.09], [3.82, 8.96, 10.19], [5.14, 6.79, 0.81], [5.9, 10.65, 6.12], [0.71, 1.74, 5.32], [8.11, 4.24, 8.64], [8.61, 2.89, 5.79], [0.02, 4.22, 4.62], [5.33, 1.66, 1.61], [5.11, 6.41, 6.38], [2.85, 2.11, 3.02], [10.06, 5.79, 7.55], [3.86, 4.19, 1.38], [8.25, 4.3, 3.33], [3.94, 8.73, 5.2], [10.35, 8.28, 0.7], [6.25, 4.36, 1.53], [10.72, 3.98, 9.67]], "O": [[10.28, 0.46, 7.32], [3.49, 6.37, 9.54], [9.02, 6.72, 9.8], [10.11, 0.04, 1.62], [9.77, 10.43, 9.91], [3.27, 10.64, 1.41], [2.06, 4.82, 3.13], [2.49, 7.55, 7.33], [3.27, 0.86, 5.56], [1.32, 9.53, 5.87], [1.13, 3.38, 1.21], [9.97, 10.34, 4.21], [7.74, 0.21, 2.69], [0.04, 3.19, 7.26], [1.43, 6.43, 5.02], [8.58, 5.75, 5.27], [1.26, 10.12, 0.01], [5.35, 3.04, 10.06], [5.65, 8.42, 8.21], [10.12, 6.45, 3.34], [4.93, 4.24, 7.71], [10.09, 7.79, 5.6], [1.08, 7.23, 9.57], [1.73, 10.82, 3.67], [6.7, 2.19, 3.91], [4.15, 1.78, 8.07], [6.33, 6.26, 9.3], [9.68, 1.93, 3.45], [0.79, 8.5, 3.54], [1.77, 5.12, 8.06], [6.07, 4.13, 5.38], [1.79, 1.33, 7.82], [7.08, 8.5, 10.44]], "Si": [[4.44, 9.59, 8.78], [9.41, 6.86, 0.53], [0.26, 4.56, 8.12], [9.27, 0.32, 8.59], [2.19, 6.58, 8.59], [5.3, 2.85, 8.45], [2.11, 1.38, 4.39], [4.79, 10.3, 5.03], [9.51, 5.15, 4.08], [0.9, 7.28, 0.37], [3.95, 0.9, 2.33], [7.34, 3.46, 4.63], [3.19, 0.84, 7.25], [9.19, 6.71, 6.4], [6.87, 9.45, 9.14], [4.64, 7.15, 4.88], [10.8, 4.24, 0.5], [8.62, 5.87, 8.51], [9.09, 3.36, 9.78], [9.34, 0.41, 3.0], [6.48, 0.4, 7.53], [6.15, 6.87, 7.72], [2.46, 3.62, 2.16], [3.78, 7.34, 10.82], [2.7, 8.89, 6.47], [0.67, 9.86, 4.39], [2.65, 9.49, 0.5], [0.21, 7.27, 4.36], [8.13, 2.87, 7.53], [7.9, 4.62, 1.67], [5.21, 3.21, 0.83], [6.33, 1.02, 2.91], [4.95, 5.5, 2.02], [10.53, 9.94, 0.39], [0.48, 1.66, 7.0], [4.67, 4.66, 6.13], [10.16, 2.69, 4.83], [6.64, 6.91, 10.84], [1.79, 4.85, 4.73]]}}, "density": {"method": "The volume that VASP's r²SCAN+rVV10 gave after the learned potential's quench.", "known_error": "It was 4% from the measured density (root mean square) in 45 oxide glasses and dense films.", "g_per_cm3": 2.66}, "thermal_conductivity": {"method": "Calculated by the harmonic theory of Allen and Feldman, in r²SCAN+rVV10 without spin, by our plane-wave PAW DFT code. That relaxed the cell's atoms again at its volume, to 0.003 eV/Å, and found its force constants by perturbation theory, at 500 eV and Γ. They were interpolated to 4×4×4 wavevectors, with the long-ranged forces of the Born charges. A mode's diffusivity sums its couplings to the others by the heat flux, and we gave that sum's delta function a Gaussian's standard deviation of 1.6 meV, which is four spacings of the lower half of the modes. The modes have Bose–Einstein statistics, and the structure is frozen at every temperature. Anharmonicity, the long free paths of sound waves, any electrons' heat and a film's interfaces are left out.", "known_error": "It usually reads low, and it failed its check on films. For about 55 bulk oxide glasses at room temperature, it gave a median 0.8 of the measured value, and 0.65 to 1.1 for eight in ten. About a quarter of those were measured as diffusivities, which we multiplied by our own heat capacities. For 19 oxide and nitride films the median was 0.8 too, but that range was 0.5 to 1.6, and it predicted the changes between one laboratory's films no better than assuming none. In–Zn and In–Ga–Zn oxides read 0.45 to 0.75, and no oxide of Hf or Zr could be checked. Other temperatures are nearly unchecked, and the cold values can be much lower still, as Si₃N₄'s was at 100 K.", "at_300_k_w_per_m_k": 1.12, "along_x_y_and_z_at_300_k_w_per_m_k": [1.21, 1.08, 1.08], "by_temperature_w_per_m_k": {"100 K": 0.447, "150 K": 0.691, "200 K": 0.875, "250 K": 1.01, "300 K": 1.12, "400 K": 1.27, "500 K": 1.36, "600 K": 1.42}}, "dielectric_response": {"method": "Perturbation theory in r²SCAN+rVV10 by our DFT code, on a shifted 2×2×2 mesh, with the ions' part from the harmonic modes at Γ. One soft mode can dominate that part in a cell.", "known_error": "These weren't themselves checked against measurements. In 356 oxide cells both constants were a median 2% above those of a method in VASP, whose static constant erred by about 25% against measured oxides. That one was 1.6 to 1.8 times too high for five of nine films with much La or Zr, and only 0.4 to 0.6 of the four highest measured constants, those of Nb₂O₅, SrTa₂O₆, LaLuO₃ and a bismuth borate.", "electronic_dielectric_constant": 3.04, "static_dielectric_constant": 6.12, "mean_born_charges_e": {"N": -2.18, "O": -1.85, "Si": 3.24}}, "run_times": ["r²SCAN+rVV10 relaxation, perturbation theory with a field and Allen–Feldman sums in our DFT code (102 atoms): 357 s on 16 vCPUs (AMD EPYC)."]}